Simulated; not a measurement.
{"formula": "Li2Ag2Cl5", "space_group": "Ima2", "property": "Bader charges", "method": {"name": "r²SCAN, with Bader's analysis of the density", "program": "our DFT code", "known_error": "In our tests on over 100 crystals, our DFT code's and VASP's mean charges of an element differed by 0.01 e in the median, and by about 0.3 e at most, in perchlorates, where our DFT code's match a calculation with all the electrons."}, "notes": ["Sites are numbered by element in the order of the structure's list, and are given only where an element's atoms differ by 0.05 e or more.", "A Bader charge is not an oxidation state: in a salt it's usually smaller, and in an alloy it also counts how the atoms share the space.", "Our own script averages the atoms' charges, and gives any maximum of the density on a bond between two like atoms of a non-metal or metalloid to those atoms.", "Electrons between the atoms, as in an electride, count as an atom's unless the density has a maximum there."], "caution": "The crystal's structure or ground state is in some doubt; see the notes after the results.", "values": {"mean_charges_e": {"Li": 0.91, "Ag": 0.73, "Cl": -0.65}, "charges_of_unlike_sites_e": {"Ag1": 0.83, "Ag2": 0.63, "Cl1": -0.75, "Cl2": -0.57, "Cl3": -0.69}, "mean_basin_volumes_Å3": {"Li": 3.8, "Ag": 20.6, "Cl": 32.0}}, "structure": {"cell": {"a": 18.481, "b": 6.303, "c": 7.23}, "sites": [["Li", "8c", 0.1319, 0.0166, 0], ["Ag", "4a", 0, 0, 0.3432], ["Ag", "4b", 0.25, 0.5033, 0.8682], ["Cl", "4b", 0.25, 0.6225, 0.4855], ["Cl", "8c", 0.0458, 0.7499, 0.5909], ["Cl", "8c", 0.132, 0.1839, 0.3053]], "relaxed_in": "r²SCAN", "starting_structure": "a calculated one from the Alexandria database"}, "ground_state": {"method": "r²SCAN", "program": "our DFT code", "energy_above_hull_meV_per_atom": 68, "magnetic_order": "none"}, "notes_on_the_results": {"notes": ["The remaining notes are on the crystal's structure and ground state.", "By the formula's charges, there are holes on its Ag or its anions, which r²SCAN may spread too far. So the real crystal may have moments or a gap, as most other salts with such holes do in our calculations."]}, "run_times": {"this_property": ["Our DFT code, r²SCAN single point with Bader charges (18 atoms, 240 k-points): 27 s on 16 vCPUs (Intel Xeon)."]}}